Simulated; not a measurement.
{"formula": "SrCa3Au4", "space_group": "P4/mmm", "property": "plasma frequency and Fermi velocity", "method": {"name": "r²SCAN", "program": "The DFT code and BoltzTraP2 26.3.1", "known_error": "In our tests on 28 metals, its plasma frequencies missed the measured ones by 13% in the median and were mostly too high, most of all in the magnets Fe and FeSn, at 1.7 and 2.6 times the measured."}, "notes": ["BoltzTraP2 interpolated the bands from 1710 irreducible k-points. The sums over the Fermi surface are at 300 K, without spin–orbit coupling. The plasma frequency is Drude's, unscreened. All electrons are taken to have one mean free path λ, which isn't calculated. Correlations that make electrons heavier are left out."], "structure": {"cell": {"a": 5.186, "c": 7.293}, "sites": [["Sr", "1a", 0, 0, 0], ["Ca", "1b", 0, 0, 0.5], ["Ca", "1c", 0.5, 0.5, 0], ["Ca", "1d", 0.5, 0.5, 0.5], ["Au", "4i", 0, 0.5, 0.2643]], "relaxed_in": "r²SCAN", "starting_structure": "a calculated one from the Alexandria database"}, "values": {"plasma_frequency_eV": 6.01, "rms_fermi_velocity_1e5_m_per_s": 7.18, "resistivity_times_mean_free_path_1e-16_ohm_m2": 10.5, "lowest_plasma_frequency_eV": 5.98, "highest_plasma_frequency_eV": 6.02, "resistivity_times_mean_free_path_along_best_axis_1e-16_ohm_m2": 10.5, "resistivity_times_mean_free_path_along_worst_axis_1e-16_ohm_m2": 10.6}, "ground_state": {"method": "r²SCAN", "program": "dft", "energy_above_hull_meV_per_atom": 54, "magnetic_order": "none"}, "notes_on_the_results": {"notes": ["The plasma frequency is 6.02 eV in the ab plane and 5.98 along c, with a root mean square of 6.01. On their own k-mesh, these sums have 0.66 states per eV and atom at the Fermi level.", "The resistivity times λ is 10.5 × 10⁻¹⁶ Ω m² in the ab plane and 10.6 along c, with a harmonic mean of 10.5."]}, "run_times": {"this_property": ["r²SCAN single point with band energies, 2 runs (8 atoms, 216 k-points): 20 s (bands at 50 k-points) and 26 s (bands at 120 k-points) on 4 vCPUs (AMD EPYC).", "r²SCAN single point with band energies, 8 runs (8 atoms, 216 k-points): from 12 s (bands at 275 k-points) to 22 s (bands at 320 k-points) on 16 vCPUs (AMD EPYC), summing to 2.5 min.", "BoltzTraP2, band interpolation and Boltzmann transport, 5 runs (8 atoms, 6 bands): from 10 s (50 irreducible k-points) to 25 s (1,710 irreducible k-points) on 4 vCPUs (Intel Xeon), summing to 66 s.", "Together these used 47 vCPU-minutes."]}}